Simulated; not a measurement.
{"title": "Diffusion of W through RuAl, by Al vacancies", "series": ["Guests in RuAl, on the Al site", "W in intermetallic compounds, on a host atom's site"], "method": "Plane-wave PAW DFT in our DFT code, in a neutral periodic cell of the ideal crystal, of fixed size, at 0 K, with no zero-point energy or spin–orbit coupling. The learned potentials PET-MAD-S 1.6 and PET-OMat-S 1.0 proposed starting structures, and give none of the values. r²SCAN relaxed them with quicker settings: a 2×2×2 k-mesh, a smearing of 0.2 eV, coarser grids, larger cores for a host's late metals, and plane waves that fade out around 390 eV. r²SCAN's energies are single points at those structures, on a 5×5×5 mesh (interpolated from a coarser one) with that cutoff at 450 eV and a search for lower electronic and magnetic states, and are extrapolated from a smearing of 0.1 eV to none. PBEsol, RPBE and optB86b-vdW gave single points on the coarse mesh, with spin only where r²SCAN has moments and with those structures stretched to each one's own lattice, and take r²SCAN's correction for the mesh.", "search": "As the barrier was high, each potential led a search of its own. In the one that is kept, the potential found 15 forms and tried 69 paths between them. Over both, r²SCAN made 35 relaxations, screened the saddles that could matter by single points, and made 8 climbing-image elastic bands, from bent starts. No saddle's vibrations were calculated. The search allows one vacancy, within 5.4 Å of the guest, and at most one host atom on a wrong site, so it leaves out clusters of vacancies. This is diffusion through the perfect lattice, while in a real film grain boundaries are often much faster.", "definitions": "The migration barrier is the highest saddle of the lowest path found on which the guest can travel without end, over the defect's lowest form. The pair has to travel as a whole, so the vacancy must also get round the guest, or leave it and come back. A binding energy is positive where the two attract. The activation energies are the highest saddle over the lone guest on its site, with and without the cost of making the vacancy, and hold at low temperature while few guests are paired. But where a vacancy costs less than the binding energy, most guests on these sites are paired in equilibrium, so the one with equilibrium vacancies counts from the pair, and equals the migration barrier. Clusters aren't allowed for. A guest that prefers another sort of site has to pay that difference too. A removed host atom goes to a reservoir at either of two limits. Each is where the host meets that pure element (hexagonal close-packed Ru; face-centred cubic Al) or, if that comes first, where the other element's vacancies cost nothing. Each method has its own limits, which are named as in r²SCAN. These are outer bounds, which ignore antisites, the host's other compounds and any that the guest would form. A relaxation volume is by how much the defect would swell a free crystal, and directions are on the conventional cell's three axes.", "known_errors": "Against measurements, the main method's activation energies with equilibrium vacancies, taken at a pure element's chemical potential or midway between the two and not at these records' narrower limits, were 51% off on average (2.25 eV, and at worst 101% too high, for Mo in MoSi₂) for 10 cases in TiC, ZrC, NbC, NiAl, MoSi₂, TiSi₂, CoSi₂ and TiN, and 9 were too high. That misses our mark for the values. The other functionals erred alike. The cell's size and the search's limits explain a part. The rest, which wasn't tested, is probably that real samples are off stoichiometry, and diffuse by clusters of defects or along boundaries. So diffusion in a real film may be many decades faster. The barrier wasn't checked apart from the other terms. In tests, a final mesh 1.6 times as dense moved 9 barriers by 0.01 eV on average (0.4% of their size, and 0.03 eV at most), and 21 vacancies' formation energies by 0.03 eV on average (1.4% of their size, and 0.13 eV at most). Cells of twice the size moved 14 barriers by 0.09 eV on average (3.0% of their size, and 0.39 eV at most), and 12 vacancies' formation energies by 0.07 eV on average (2.3% of their size, and 0.29 eV at most). VASP in our DFT code's place moved 7 barriers by 0.01 eV on average (0.3% of their size, and 0.02 eV at most), and 4 vacancies' formation energies by 0.01 eV on average (0.3% of their size, and 0.02 eV at most). The search can miss a lower path or form. Of 53 routes that a test searched again, twice as hard and with other potentials, 4 ended with a saddle or a resting form over 0.1 eV lower, and 2 with one that much higher, by up to 23% of the barrier. Binding energies are less sure in proportion. The denser mesh moved 7 of them by 0.03 eV on average (9% of their size, and 0.06 eV at most), and the larger cells moved 10 by 0.04 eV (10%, and 0.14 eV at most).", "doubts": ["Some of these results are doubtful; see the notes after them."], "host": {"name": "RuAl", "structure": "CsCl type", "space_group": "Pm-3m (221)", "r²SCAN lattice constants, Å": [2.983, 2.983, 2.983], "r²SCAN bulk modulus, GPa": 220, "supercell": "108 sites, at least 12.66 Å from their images", "formation energy, eV per atom": {"r²SCAN": -0.71, "PBEsol": -0.63, "RPBE": -0.63, "optB86b-vdW": -0.63}, "r²SCAN mean Bader charges, e": {"Ru": -2.12, "Al": 2.12}, "r²SCAN chemical potentials, in eV from the pure elements'": {"Ru-rich": {"Ru": 0.0, "Al": -1.42}, "Al-rich": {"Ru": -1.42, "Al": 0.0}}}, "values": {"migration barrier, eV": {"r²SCAN": 4.81, "PBEsol": 4.46, "RPBE": 4.17, "optB86b-vdW": 4.26}, "vacancy's formation energy, eV": {"against pure Al": {"r²SCAN": 3.77, "PBEsol": 3.79, "RPBE": 3.54, "optB86b-vdW": 3.7}, "Ru-rich": {"r²SCAN": 2.35, "PBEsol": 2.54, "RPBE": 2.27, "optB86b-vdW": 2.45}, "Al-rich": {"r²SCAN": 3.77, "PBEsol": 3.79, "RPBE": 3.54, "optB86b-vdW": 3.7}}, "activation energy with equilibrium vacancies, eV": {"Ru-rich": {"r²SCAN": 7.15, "PBEsol": 7.11, "RPBE": 6.5, "optB86b-vdW": 6.81}, "Al-rich": {"r²SCAN": 8.57, "PBEsol": 8.36, "RPBE": 7.76, "optB86b-vdW": 8.07}}, "the lone vacancy": "It rebuilds itself, which gains 0.94 eV in r²SCAN with the quicker settings. Empty or shared site: Ru. An atom of Ru stands on a site of Al.", "binding energy of the lowest pair, eV": {"r²SCAN": 0.01, "PBEsol": -0.1, "RPBE": -0.06, "optB86b-vdW": -0.1}, "activation energy at a fixed concentration of vacancies, eV": {"r²SCAN": 4.8, "PBEsol": 4.56, "RPBE": 4.23, "optB86b-vdW": 4.37}, "the path's highest hop that moves the guest": {"in which": "the guest moves 2.9 Å", "its top over the lowest pair, eV": {"r²SCAN": 4.81, "PBEsol": 4.46, "RPBE": 4.17, "optB86b-vdW": 4.26}}, "directions": "That barrier is for travel in all three dimensions.", "agreement": "r²SCAN, PBEsol, RPBE and optB86b-vdW put the migration barrier from 4.17 to 4.81 eV, a spread of 13% of r²SCAN's value."}, "rates": {"about": "Each is log₁₀ of a rate in s⁻¹, as ν exp(−E/kT) with that functional's energy. ν is 3.5 THz, the frequency in a sine-shaped well of the limiting hop's r²SCAN height, length and mass. That leaves out the entropy and the number of equivalent hops, which can add two or more decades, and an error of 0.1 eV is 0.75 decades at 400 °C.", "one pair's passages over the highest saddle": {"100 °C": {"r²SCAN": -52.4, "PBEsol": -47.7, "RPBE": -43.7, "optB86b-vdW": -45.1}, "400 °C": {"r²SCAN": -23.4, "PBEsol": -20.9, "RPBE": -18.6, "optB86b-vdW": -19.4}, "800 °C": {"r²SCAN": -10.0, "PBEsol": -8.4, "RPBE": -7.0, "optB86b-vdW": -7.5}}}, "the lowest form, in r²SCAN": {"form": "The guest is on a site of Al, 0.03 Å from its centre. Empty or shared site: Ru (5.0 Å from the guest). An atom of Ru (4.3 Å from the guest) stands on a site of Al.", "guest's nearest atoms' distances, Å": {"Ru": [2.57, 2.58, 2.58, 2.59, 2.59, 2.59, 2.6, 2.62], "Al": [2.99, 2.99, 3.01, 3.02, 3.02, 3.02]}, "guest's Bader charge, e": 0.91, "guest's Bader volume, Å³": 13.2, "guest's moment, μB": -0.01, "relaxation volume, Å³": 2.9, "atoms around the guest (x y z from it, Å)": "Ru -1.48 -1.49 -1.48; Ru -1.48 1.50 -1.48; Ru 1.51 -1.49 -1.48; Ru -1.48 -1.49 1.51; Ru 1.52 1.51 -1.46; Ru -1.48 1.51 1.51; Ru 1.51 -1.49 1.51; Ru 1.51 1.50 1.52; Al -2.99 0.01 0.02; Al 0.02 0.01 -2.99; Al 0.00 -3.01 0.02; Al 0.01 0.01 3.02; Al 0.00 3.02 0.00; Al 3.02 0.03 0.04"}, "the highest saddle, in r²SCAN": {"on a hop in which": "the guest moves 2.9 Å", "guest's nearest atoms' distances, Å": {"Ru": [2.34, 2.35, 2.38, 2.4]}, "guest's Bader charge, e": 0.89, "guest's Bader volume, Å³": 15.9, "guest's moment, μB": 0.0, "relaxation volume, Å³": 3.8, "atoms around the guest (x y z from it, Å)": "Ru 0.00 -1.77 1.54; Ru 0.00 1.85 1.45; Ru 0.00 -1.51 -1.84; Ru 0.00 1.62 -1.77; Al -1.46 0.07 2.85; Al 1.46 0.07 2.85; Al -1.51 -2.99 -0.24; Al 1.51 -2.99 -0.24; Ru -2.82 -1.35 1.23; Ru 2.82 -1.35 1.23; Ru -2.84 1.48 1.22; Ru 2.84 1.48 1.22; Al -1.51 3.12 -0.24; Al 1.51 3.12 -0.24"}, "path": {"about": "Energies here are r²SCAN's with the quicker settings, over form A, which is the lowest with the final ones. These hops can be repeated without end, and each round advances the guest by 2.11 Å along [1 0 -1] on average.", "forms": {"A": {"energy, eV": 0.0, "form": "The guest is on a site of Al, 0.03 Å from its centre. Empty or shared site: Ru (5.0 Å from the guest). An atom of Ru (4.3 Å from the guest) stands on a site of Al."}, "B": {"energy, eV": 0.85, "form": "The guest is on a site of Al, 0.03 Å from its centre. Empty site: Al (4.2 Å from the guest)."}, "C": {"energy, eV": 0.9, "form": "The guest is on a site of Al, 0.04 Å from its centre. Empty site: Al (2.9 Å from the guest)."}}, "hops": [{"from": "A", "to": "B", "in which": "an atom of Ru moves 2.33 Å", "top, eV": 1.57}, {"from": "B", "to": "C", "in which": "an atom of Al moves 3.07 Å", "top, eV": 3.38}, {"from": "C", "to": "C", "in which": "the guest moves 2.9 Å", "top, eV": 4.89}, {"from": "C", "to": "B", "in which": "an atom of Al moves 3.07 Å", "top, eV": 3.38}, {"from": "B", "to": "A", "in which": "an atom of Ru moves 2.33 Å", "top, eV": 1.57}]}, "notes_on_the_results": {"doubts": ["The final run for the lone vacancy fell 0.07 eV into another electronic or magnetic state, and the atoms weren't relaxed again."]}, "run_times": ["r²SCAN relaxation of the perfect supercell, in our DFT code (108 atoms): 33 s on 16 vCPUs (AMD EPYC).", "r²SCAN single points at the full cutoff, on the fine mesh with a search for lower electronic states, and on the coarse mesh, in our DFT code, 6 runs (107 to 108 atoms): 760 to 2,040 s each on 16 vCPUs (AMD EPYC).", "single points in PBEsol, RPBE, optB86b-vdW, in our DFT code, 4 runs (107 to 108 atoms): 70 to 3,395 s each on 8 vCPUs (AMD EPYC).", "relaxations of a reference crystal or molecule in each functional, in our DFT code, 8 runs (1 to 4 atoms): 5 to 14 s each on 8 vCPUs (AMD EPYC).", "a search for forms and paths with the learned potential PET-MAD-S 1.6, which only proposes structures (107 atoms): 1,215 s on 8 vCPUs (AMD EPYC).", "a stretch of the search for the lowest path, which is many r²SCAN relaxations and elastic bands, in our DFT code, 5 runs (107 atoms): 940 to 4,112 s each on 16 vCPUs (AMD EPYC, Intel Xeon).", "a search for forms and paths with the learned potential PET-OMat-S 1.0, which only proposes structures (107 atoms): 580 s on 8 vCPUs (AMD EPYC).", "a search for single sites' forms with the learned potential PET-MAD-S 1.6, which only proposes structures, 2 runs (107 to 108 atoms): 64 to 123 s each on 4 vCPUs (AMD EPYC, Intel Xeon).", "r²SCAN relaxations of one site, in our DFT code, 2 runs (107 to 108 atoms): 65 to 113 s each on 8 vCPUs (AMD EPYC, Intel Xeon)."]}